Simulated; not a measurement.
{"series": "Single impacts of Ar at 25 eV on hydroxylated monoclinic HfO₂(001), with 7.6 bridging OH per nm², along the normal", "what_changes": "the aim", "about": "These values are gathered from the members' own records, and the series may have further members that aren't given here. A pair of members is compared in the methods that have both. The methods disagree on it if two put it in opposite orders, each by more than any stated margin, and it's otherwise too close to tell if one is within that margin. Signs are counted likewise. A percentage is null where the mean size is within the margin. Agreement between methods doesn't show that they're right.", "quantities": [{"quantity": "the share of its energy that the projectile takes away, in %", "methods_and_checks": ["Each value is from one trajectory of a neutral atom into a slab at rest, by Born–Oppenheimer dynamics in VASP in the functional that is named. It hasn't been checked against measurements. The periodic cells are small, which can change what leaves and the damage. Such cells were tested against much larger ones with Ar, on a learned potential. Where either cell lost an atom off its top, both lost as many in about 70%. The counts of broken bonds differed by 28% of their mean. Bonds are judged by distance."], "members": [{"member": "a point 0.1 Å from the highest Hf atom", "note": "In r²SCAN: The Ar is reflected, and keeps 11.94 eV (47.8% of its energy). Nothing else leaves within 137 fs. Once relaxed, the slab's remaining atoms are within 0.6 Å of their places, and no bond between them is broken or new.", "r²SCAN": 47.8}, {"member": "point 1 of an evenly scattered sequence", "note": "In r²SCAN: The Ar is reflected, and keeps 3.01 eV (12.0% of its energy). Nothing else leaves within 313 fs. Once relaxed, atoms of the slab that have moved by over 1 Å: 1 H (it began 0.2 Å beneath the host's top). The furthest move is 1.41 Å. Bonds between its remaining atoms that are broken: 1 O–H. New ones: 1 O–H (1.02 Å). Its own record lists a doubt.", "r²SCAN": 12.0}]}, {"quantity": "the projectile's greatest depth beneath the host's highest atom, in Å", "methods_and_checks": ["Each value is from one trajectory of a neutral atom into a slab at rest, by Born–Oppenheimer dynamics in VASP in the functional that is named. It hasn't been checked against measurements."], "members": [{"member": "a point 0.1 Å from the highest Hf atom", "r²SCAN": -0.31}, {"member": "point 1 of an evenly scattered sequence", "note": "Its own record lists a doubt.", "r²SCAN": 1.4}]}, {"quantity": "the greatest kinetic energy of any of the slab's atoms, in eV", "methods_and_checks": ["Each value is from one trajectory of a neutral atom into a slab at rest, by Born–Oppenheimer dynamics in VASP in the functional that is named. It hasn't been checked against measurements."], "members": [{"member": "a point 0.1 Å from the highest Hf atom", "r²SCAN": 8.78}, {"member": "point 1 of an evenly scattered sequence", "note": "Its own record lists a doubt.", "r²SCAN": 7.95}]}, {"quantity": "the potential energy at the step with the greatest force on the projectile, in eV", "methods_and_checks": ["Single points in VASP on structures from one r²SCAN trajectory for each member, counted from the slab at rest and the projectile far away. All the methods share those structures, and what an impact leaves is partly chance, so their agreement doesn't make a jump between members a trend. No such energy has been checked against a measurement."], "members": [{"member": "a point 0.1 Å from the highest Hf atom", "r²SCAN": 19.52, "r²SCAN+rVV10": 19.32, "PBEsol": 18.73, "RPBE": 20.41}, {"member": "point 1 of an evenly scattered sequence", "note": "Its own record lists a doubt.", "r²SCAN": 10.19, "r²SCAN+rVV10": 9.94, "PBEsol": 9.5, "RPBE": 11.03, "HSE06": 10.31}], "agreement": {"margin": 0.2, "all methods": {"on_each_member's_sign": {"agree": 2, "disagree": 0}, "on_each_pair's_order": {"agree": 1, "disagree": 0}}, "r²SCAN+rVV10 against r²SCAN": {"on_each_member's_sign": {"agree": 2, "disagree": 0}, "on_each_pair's_order": {"agree": 1, "disagree": 0}, "mean_difference": -0.225, "mean_absolute_difference_as_percent_of_the_mean_size": 1.5, "mean_absolute_difference_in_changes_between_members_as_percent_of_their_mean_size": 0.5}, "PBEsol against r²SCAN": {"on_each_member's_sign": {"agree": 2, "disagree": 0}, "on_each_pair's_order": {"agree": 1, "disagree": 0}, "mean_difference": -0.74, "mean_absolute_difference_as_percent_of_the_mean_size": 5.0, "mean_absolute_difference_in_changes_between_members_as_percent_of_their_mean_size": 1.1}, "RPBE against r²SCAN": {"on_each_member's_sign": {"agree": 2, "disagree": 0}, "on_each_pair's_order": {"agree": 1, "disagree": 0}, "mean_difference": 0.865, "mean_absolute_difference_as_percent_of_the_mean_size": 5.8, "mean_absolute_difference_in_changes_between_members_as_percent_of_their_mean_size": 0.5}}}, {"quantity": "the lasting energy of the relaxed slab and of all that left it, in eV", "methods_and_checks": ["Single points in VASP on structures from one r²SCAN trajectory for each member, counted from the slab at rest and the projectile far away. All the methods share those structures, and what an impact leaves is partly chance, so their agreement doesn't make a jump between members a trend. No such energy has been checked against a measurement. The periodic cells are small, which can change what leaves and the damage. Such cells were tested against much larger ones with Ar, on a learned potential. Where either cell lost an atom off its top, both lost as many in about 70%. The counts of broken bonds differed by 28% of their mean. Bonds are judged by distance."], "members": [{"member": "a point 0.1 Å from the highest Hf atom", "r²SCAN": 0.02, "r²SCAN+rVV10": 0.03, "PBEsol": 0.05, "RPBE": -0.08}, {"member": "point 1 of an evenly scattered sequence", "note": "Its own record lists a doubt.", "r²SCAN": 1.31, "r²SCAN+rVV10": 1.34, "PBEsol": 1.37, "RPBE": 1.25}], "agreement": {"margin": 0.3, "all methods": {"on_each_member's_sign": {"agree": 1, "disagree": 0, "too_close_to_tell": 1}, "on_each_pair's_order": {"agree": 1, "disagree": 0}}, "r²SCAN+rVV10 against r²SCAN": {"on_each_member's_sign": {"agree": 1, "disagree": 0, "too_close_to_tell": 1}, "on_each_pair's_order": {"agree": 1, "disagree": 0}, "mean_difference": 0.02, "mean_absolute_difference_as_percent_of_the_mean_size": 3.0, "mean_absolute_difference_in_changes_between_members_as_percent_of_their_mean_size": 1.6}, "PBEsol against r²SCAN": {"on_each_member's_sign": {"agree": 1, "disagree": 0, "too_close_to_tell": 1}, "on_each_pair's_order": {"agree": 1, "disagree": 0}, "mean_difference": 0.045, "mean_absolute_difference_as_percent_of_the_mean_size": 6.8, "mean_absolute_difference_in_changes_between_members_as_percent_of_their_mean_size": 2.3}, "RPBE against r²SCAN": {"on_each_member's_sign": {"agree": 1, "disagree": 0, "too_close_to_tell": 1}, "on_each_pair's_order": {"agree": 1, "disagree": 0}, "mean_difference": -0.08, "mean_absolute_difference_as_percent_of_the_mean_size": 12.0, "mean_absolute_difference_in_changes_between_members_as_percent_of_their_mean_size": 3.1}}}]}